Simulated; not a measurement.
{"formula": "La2MgPd3Zn4", "space_group": "P-4m2", "property": "Bader charges", "method": {"name": "r²SCAN, with Bader's analysis of the density", "program": "our DFT code", "known_error": "In our tests on over 100 crystals, our DFT code's and VASP's mean charges of an element differed by 0.01 e in the median, and by about 0.3 e at most, in perchlorates, where our DFT code's match a calculation with all the electrons."}, "notes": ["Sites are numbered by element in the order of the structure's list, and are given only where an element's atoms differ by 0.05 e or more.", "A Bader charge is not an oxidation state: in a salt it's usually smaller, and in an alloy it also counts how the atoms share the space.", "Our own script averages the atoms' charges, and gives any maximum of the density on a bond between two like atoms of a non-metal or metalloid to those atoms.", "Electrons between the atoms, as in an electride, count as an atom's unless the density has a maximum there."], "values": {"mean_charges_e": {"La": 1.52, "Mg": 1.47, "Pd": -1.15, "Zn": -0.26}, "charges_of_unlike_sites_e": {"Pd1": -1.27, "Pd2": -1.09, "Zn1": 0.12, "Zn2": 0.13, "Zn3": -0.65}, "mean_basin_volumes_Å3": {"La": 22.7, "Mg": 7.0, "Pd": 24.3, "Zn": 18.4}}, "structure": {"cell": {"a": 4.115, "c": 11.742}, "sites": [["La", "2g", 0, 0.5, 0.265], ["Mg", "1a", 0, 0, 0], ["Pd", "1b", 0.5, 0.5, 0], ["Pd", "2g", 0, 0.5, 0.6342], ["Zn", "1c", 0.5, 0.5, 0.5], ["Zn", "1d", 0, 0, 0.5], ["Zn", "2g", 0, 0.5, 0.8565]], "relaxed_in": "r²SCAN", "starting_structure": "a calculated one from the Alexandria database"}, "ground_state": {"method": "r²SCAN", "program": "our DFT code", "energy_above_hull_meV_per_atom": 54, "magnetic_order": "none"}, "run_times": {"this_property": ["Our DFT code, r²SCAN single point with Bader charges (10 atoms, 432 k-points): 38 s on 4 vCPUs (AMD EPYC)."]}}